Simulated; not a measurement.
{"formula": "Ac3AgSiS7", "space_group": "P6_3", "property": "relaxed structure and formation energy", "method": {"name": "r²SCAN", "program": "dft", "known_error": "On compounds other than oxides and halides in our tests, it missed measured formation enthalpies by 0.06 eV per atom and volumes by 1.6% on average."}, "notes": ["A learned potential took the relaxation's first steps, and DFT finished it. No distortion of lower symmetry was looked for, except any that an order of spins or orbitals brings, so the crystal may be unstable against one.", "The values with spin–orbit coupling rest on a further run, with no atom moved. All the others leave it out.", "The hull is built from a list of measured and predicted phases of these elements, in the same method. Most of those were relaxed by a learned potential and then loosely by DFT, which in a few left the potential's cell as it was.", "In our tests the cohesive energies of 22 transition metals missed by 0.4 eV per atom on average, and a compound carries its elements' errors in proportion.", "A label such as S1 counts that element's sites, in the structure's order.", "The formation energy is relative to fcc Ag, fcc Ac, diamond Si and orthorhombic S₈.", "Our list of phases has no other structure of this formula, so none was compared.", "Actinium has no stable isotope, so this crystal is radioactive.", "r²SCAN puts Cu's and Ag's filled d levels too high, so such a compound's gap is typically 0.6 to 1.1 eV too narrow, and can close."], "values": {"formation_energy_eV_per_atom": -1.9, "energy_above_hull_meV_per_atom": 0, "cohesive_energy_eV_per_atom": 5.13, "band_gap_eV": 2.58, "gap_is_direct": false, "least_direct_gap_eV": 2.68, "density_g_per_cm3": 5.77, "volume_Å3_per_atom": 24.99, "magnetic_order": "none", "formation_energy_with_spin_orbit_eV_per_atom": -1.896, "band_gap_with_spin_orbit_eV": 2.55, "least_direct_gap_with_spin_orbit_eV": 2.66, "dimensions_of_bonding": 3, "is_polar": true, "nearest_neighbours_Å": {"Si–S": 2.11, "Ag–S": 2.48, "Ac–S": 3.02}, "neighbours": {"Ag": "3 S at 2.48 Å, 2 Ag at 2.96 Å and 3 Ac at 3.43 Å [AgS₃ trigonal plane]", "Ac": "8 S at 3.02 to 3.25 Å and 1 Ag at 3.43 Å", "Si": "4 S (1 at 2.11 and 3 at 2.14 Å) [SiS₄ tetrahedron]", "S1": "1 Si at 2.11 Å and 3 Ac at 3.25 Å", "S2": "1 Ag at 2.48 Å and 4 Ac at 3.04 to 3.16 Å", "S3": "1 Si at 2.14 Å and 3 Ac (1 at 3.02, 1 at 3.15 and 1 at 3.17 Å)"}, "shortest_distances_of_other_pairs_Å": {"Ac–Si": 3.84}, "lowest_mixture_of_other_formulas": [{"formula": "Ac2SiS5", "space_group": "P2_1/c", "share_of_atoms": 0.667, "formation_energy_eV_per_atom": -1.961, "structure_is_by_analogy": true}, {"formula": "AcAgS2", "space_group": "P2_1/c", "share_of_atoms": 0.333, "formation_energy_eV_per_atom": -1.678, "structure_is_from": "Alexandria"}], "energy_above_that_mixture_meV_per_atom": -34}, "structure": {"cell": {"a": 10.81, "c": 5.927}, "sites": [["Ag", "2a", 0, 0, 0], ["Ac", "6c", 0.1177, 0.3594, 0.0245], ["Si", "2b", "1/3", "2/3", 0.6104], ["S", "2b", "1/3", "2/3", 0.2546], ["S", "6c", 0.082, 0.2586, 0.5167], ["S", "6c", 0.1252, 0.5974, 0.7463]], "relaxed_in": "r²SCAN", "before_relaxation": {"source": "a guess, made by putting other elements into another crystal's structure, and relaxing or resizing it with learned potentials", "space_group": "P6_3", "cell": {"a": 10.85, "c": 5.863}, "sites": [["Ag", "2a", 0, 0, 0], ["Ac", "6c", 0.1141, 0.3555, 0.0417], ["Si", "2b", "1/3", "2/3", 0.628], ["S", "2b", "1/3", "2/3", 0.2692], ["S", "6c", 0.0804, 0.2582, 0.5369], ["S", "6c", 0.1257, 0.5981, 0.7638]]}}, "notes_on_the_results": {"notes": ["Through its 3 S, Ag shares edges with 3 Ac, and corners with 6 Ac. Through its 8 S, Ac shares faces with 2 Ac, edges with 1 Ag, 4 Ac and 1 Si, and corners with 2 Ag, 6 Ac and 2 Si. Through its 4 S, Si shares edges with 3 Ac, and corners with 6 Ac.", "The relaxed crystal is itself among the listed phases, one built by analogy with a form of La₃AgSiS₇.", "No moments survive from a start with parallel spins.", "The band gap is indirect, from a point near k = (0, 0, 0.14) to K. The least direct gap lies at a point near k = (0.33, 0.17, 0). Here k is in the reciprocal axes of the conventional cell."]}, "run_times": {"relaxation_and_ground_state": ["The learned potential PET-MAD, first guess at the structure, which DFT may not use (24 atoms): 16 s on 4 vCPUs (AMD EPYC).", "r²SCAN single point, 2 runs (24 atoms): 28 s (112 k-points) and 46 s (36 k-points, spin-polarised) on 16 vCPUs (Intel Xeon).", "r²SCAN single point (24 atoms, 16 k-points): 52 s on 4 vCPUs (Intel Xeon).", "r²SCAN relaxation (24 atoms, 36 k-points, 8 steps): 2.2 min on 16 vCPUs (Intel Xeon).", "r²SCAN single point with band energies, 2 runs (24 atoms, 36 k-points): 46 s (bands at 22 k-points) and 51 s (bands at 37 k-points) on 16 vCPUs (Intel Xeon).", "r²SCAN+SOC single point with band energies (24 atoms, 16 k-points, bands at 11 k-points): 4.2 min on 16 vCPUs (Intel Xeon).", "Together these used 2.5 vCPU-hours."]}}